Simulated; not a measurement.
{"formula": "Mo2Ni3Ir4", "space_group": "C2/m", "property": "electric field gradients and quadrupole couplings", "method": {"name": "r²SCAN", "program": "our DFT code", "known_error": "These runs use our DFT code's usual PAW data, as the ground state did."}, "notes": ["The gradients are for atoms at rest. Vzz is the tensor's principal value of largest size. A coupling is the size of eQVzz/h, for the isotope's tabulated quadrupole moment Q (Stone, IAEA, INDC(NDS)-0833, 2021). A site's number counts its element's sites in the structure's order.", "Spin–orbit coupling is left out, which can move the gradients at and beside Ir. In our tests it moved some heavy elements' by next to nothing, and Bi's in Bi₂Se₃ by over half.", "The gradients are those of the magnetic state, whose order, uneven filling of the orbitals or slight distortion can give a site a gradient or an asymmetry that the structure's symmetry forbids. Where it makes a site's atoms differ, the largest is given. An NQR line leaves out the hyperfine field of that order, which would split it."], "caution": "Some of these results are doubtful; see the notes after them.", "values": {"sites": {"Mo": {"Vzz_1e21_V_per_m2": 3.09, "asymmetry": 0.79, "isotope": "95Mo", "quadrupole_coupling_size_MHz": 1.65, "highest_NQR_line_MHz": 0.45}, "Ni1": {"Vzz_1e21_V_per_m2": 0.63, "asymmetry": 0.13, "isotope": "61Ni", "quadrupole_coupling_size_MHz": 2.47, "highest_NQR_line_MHz": 1.24}, "Ni2": {"Vzz_1e21_V_per_m2": 1.76, "asymmetry": 0.59, "isotope": "61Ni", "quadrupole_coupling_size_MHz": 6.91, "highest_NQR_line_MHz": 3.65}, "Ir1": {"Vzz_1e21_V_per_m2": -6.43, "asymmetry": 0.79, "Vzz_axis": "towards a neighbouring Mo", "isotope": "191Ir", "quadrupole_coupling_size_MHz": 127, "highest_NQR_line_MHz": 69.7}, "Ir2": {"Vzz_1e21_V_per_m2": 4.41, "asymmetry": 0.33, "Vzz_axis": "at 46° to its shortest bond (to Ni)", "isotope": "191Ir", "quadrupole_coupling_size_MHz": 87.1, "highest_NQR_line_MHz": 44.3}}}, "structure": {"cell": {"a": 8.41, "b": 3.779, "c": 7.893, "beta": 107.45}, "sites": [["Mo", "4i", 0.3305, 0, 0.7747], ["Ni", "2a", 0, 0, 0], ["Ni", "4i", 0.3316, 0, 0.4466], ["Ir", "4i", 0.0054, 0, 0.3388], ["Ir", "4i", 0.3393, 0, 0.1123]], "relaxed_in": "r²SCAN", "starting_structure": "a calculated one from the Alexandria database"}, "ground_state": {"method": "r²SCAN", "program": "our DFT code", "energy_above_hull_meV_per_atom": 67, "magnetic_order": "ferromagnetic", "kind_of_order_is_decided_in_this_method": false}, "notes_on_the_results": {"notes": ["By Löwdin's projections in our DFT code, Ir1's d orbitals hold 7.92 electrons, and dxy + dx²−y² − (dxz + dyz)/2 − dz² is −0.10, with z along the axis of Vzz; Ir2's d orbitals hold 7.90 electrons, and dxy + dx²−y² − (dxz + dyz)/2 − dz² is −0.06, with z along the axis of Vzz. These counts move charge from anions to cations, so they compare only between sites with like neighbours, and to about 0.03 electron. A positive imbalance makes Vzz more positive, but uneven p orbitals, which aren't counted, often outweigh it.", "The gradient at Ir1 and Ir2 is less sure than the known error says.", "The gradient at Ni1 and Ni2 is less sure than the known error says. In our repeats of gradients over 0.3 × 10²¹ V/m² that passed our other checks, our DFT code's and VASP's sizes differed by over a quarter at 17 of 48 sites of Ni, against 4% of the sites of most other elements.", "At Mo, Ni1 and Ni2, a coarser mesh of k-points may change the gradient by up to a quarter, or by 0.04 × 10²¹ V/m² where it is small.", "The remaining notes are on the crystal's structure and ground state.", "DFT often gives a metal weak moments that the real one lacks, so this one's may not be real.", "We don't give the band gap with spin–orbit coupling, which is in doubt."]}, "run_times": {"this_property": ["Our DFT code, r²SCAN single point with electric field gradients (9 atoms, 3,456 k-points, spin-polarised): 2.4 min on 16 vCPUs (Intel Xeon).", "Our DFT code, r²SCAN single point with electric field gradients on a coarser k-mesh as a check (9 atoms, 1,600 k-points, spin-polarised): 3.6 min on 16 vCPUs (Intel Xeon).", "Our DFT code, r²SCAN single point (9 atoms, 768 k-points, spin-polarised): 1.9 min on 16 vCPUs (AMD EPYC).", "Together these used 2.1 vCPU-hours."]}}